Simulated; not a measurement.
{"formula": "La2RuPt3Ga4", "space_group": "P-4m2", "property": "Bader charges", "method": {"name": "r²SCAN, with Bader's analysis of the density", "program": "our DFT code", "known_error": "In our tests on over 100 crystals, our DFT code's and VASP's mean charges of an element differed by 0.01 e in the median, and by about 0.3 e at most, in perchlorates, where our DFT code's match a calculation with all the electrons."}, "notes": ["Sites are numbered by element in the order of the structure's list, and are given only where an element's atoms differ by 0.05 e or more.", "A Bader charge is not an oxidation state: in a salt it's usually smaller, and in an alloy it also counts how the atoms share the space.", "Our own script averages the atoms' charges, and gives any maximum of the density on a bond between two like atoms of a non-metal or metalloid to those atoms.", "Electrons between the atoms, as in an electride, count as an atom's unless the density has a maximum there.", "The values leave out spin–orbit coupling."], "values": {"mean_charges_e": {"La": 1.66, "Ru": -0.63, "Pt": -1.41, "Ga": 0.38}, "charges_of_unlike_sites_e": {"Pt1": -1.21, "Pt2": -1.51, "Ga1": 0.44, "Ga2": 0.45, "Ga3": 0.32}, "mean_basin_volumes_Å3": {"La": 21.1, "Ru": 20.0, "Pt": 24.7, "Ga": 14.1}}, "structure": {"cell": {"a": 4.359, "c": 10.151}, "sites": [["La", "2g", 0, 0.5, 0.2421], ["Ru", "1a", 0, 0, 0], ["Pt", "1b", 0.5, 0.5, 0], ["Pt", "2g", 0, 0.5, 0.63], ["Ga", "1c", 0.5, 0.5, 0.5], ["Ga", "1d", 0, 0, 0.5], ["Ga", "2g", 0, 0.5, 0.8776]], "relaxed_in": "r²SCAN", "starting_structure": "a calculated one from the Alexandria database"}, "ground_state": {"method": "r²SCAN", "program": "our DFT code", "energy_above_hull_meV_per_atom": 0, "magnetic_order": "none"}, "run_times": {"this_property": ["Our DFT code, r²SCAN single point with Bader charges (10 atoms, 486 k-points): 40 s on 4 vCPUs (AMD EPYC)."]}}